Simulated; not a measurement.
{"formula": "C3H10N2O2", "space_group": "Pna2_1", "property": "refractive index and optical absorption", "method": {"name": "r²SCAN+rVV10 by independent particles, moved to HSE06's gap, without excitons, local fields, phonons or spin–orbit coupling", "program": "dft", "known_error": "In our tests on three crystals of molecules or rare-gas atoms the refractive index was 6 to 9% too high, partly because their relaxed cells are denser than the measured ones."}, "notes": ["The onsets rest on HSE06's gap, which is too narrow in such crystals, and leave out excitons, which lower a real edge and so take back much of that error, or reverse it. In our two tests, that gap lay 0.3 and 0.4 eV above the measured edge of absorption.", "The remaining notes are on the crystal's structure and ground state.", "In a crystal of molecules, the gap in r²SCAN+rVV10 was typically 35 to 45% narrower than by G₀W₀ in our tests."], "structure": {"cell": {"a": 9.313, "b": 6.766, "c": 9.104}, "sites": [["C", "4a", 0.026, 0.1308, 0], ["C", "4a", 0.1863, 0.6941, 0.1112], ["C", "4a", 0.2397, 0.2245, 0.3522], ["H", "4a", 0.0115, -0.0069, 0.9403], ["H", "4a", 0.0625, 0.6948, 0.3348], ["H", "4a", 0.0644, 0.8482, 0.5744], ["H", "4a", 0.0493, 0.4293, 0.9527], ["H", "4a", 0.1196, 0.2768, 0.8238], ["H", "4a", 0.1253, 0.1222, 0.0626], ["H", "4a", 0.1202, 0.3004, 0.5428], ["H", "4a", 0.1488, 0.7556, 0.8228], ["H", "4a", 0.1713, 0.3273, 0.2918], ["H", "4a", 0.2156, 0.073, 0.3171], ["O", "4a", 0.068, 0.617, 0.0716], ["O", "4a", 0.2194, 0.7212, 0.246], ["N", "4a", 0.0333, 0.2973, 0.8955], ["N", "4a", 0.2185, 0.255, 0.5077]], "relaxed_in": "r²SCAN+rVV10", "starting_structure": "a measured one from the Crystallography Open Database"}, "values": {"refractive_index_at_long_wavelengths": 1.52, "electronic_permittivity": 2.3, "refractive_index_at_589_nm": 1.53, "refractive_index_at_589_nm_by_polarisation": {"along a": 1.55, "along b": 1.47, "along c": 1.57}, "birefringence_at_long_wavelengths": 0.091, "birefringence_at_589_nm": 0.096, "abbe_number": 62, "onset_of_direct_absorption_at_1_per_μm_eV": 6.67, "onset_above_band_gap_eV": 0.36, "onset_of_direct_absorption_at_10_per_μm_eV": 7.25, "direct_absorption_at_589_nm_per_μm": 0, "efficiency_of_an_ideal_solar_cell_0.5_μm_thick_by_direct_absorption_percent": 0.0}, "ground_state": {"method": "r²SCAN+rVV10", "program": "dft", "energy_above_hull_meV_per_atom": 73, "magnetic_order": "none"}, "notes_on_the_results": {"notes": ["Every transition is moved up by 1.11 eV, which makes the least direct gap 6.31 eV, as in HSE06. That is also its band gap.", "The transition across r²SCAN+rVV10's least direct gap, at Γ, is weak: its Kane energy 2|p|²/m is 0.08 eV, as a mean over polarisations (0.00 along a, 0.21 along b and 0.03 along c). That is summed over the 2 transitions within about 0.03 eV of the lowest. The first transition at that point whose mean Kane energy is 1 eV or more lies 1.12 eV higher.", "Direct absorption that is under 1 per μm, but can still matter in a thick piece, begins at the least direct gap of 6.31 eV.", "The polarisations' onsets lie close together: their spread, from where one reaches 1 per μm to where all do, is 0.05 eV.", "Up to 13 eV, the mean ε₂, smoothed by 0.1 eV, has a peak of 1.6 at 8.4 eV."]}, "run_times": {"this_property": ["HSE06 single point with band energies (68 atoms, 12 k-points, bands at 7 k-points): 41 s on 16 vCPUs (AMD EPYC).", "r²SCAN+rVV10 single point with independent-particle optics (68 atoms, 36 k-points, 238 bands, k·p interpolation between the k-points): 46 s on 16 vCPUs (AMD EPYC).", "r²SCAN+rVV10 single point with independent-particle optics (68 atoms, 36 k-points, 1 k-point for the optics, 104 empty bands): 32 s on 16 vCPUs (AMD EPYC).", "Together these used 32 vCPU-minutes."]}}